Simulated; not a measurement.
{"formula": "CsPbRhF6", "space_group": "Imma", "property": "orbital make-up of the electronic states", "method": {"name": "r²SCAN, with Löwdin's projections of the states", "program": "our DFT code", "known_error": "In our tests on 61 crystals, our DFT code and VASP agreed within 0.05 eV on a centre and 1 point on a share nine times in ten, but another choice of orbitals often changes a share by 10 to 60% of itself, and typically moves a centre by 0.1 eV, or by 0.3 for an early metal's d and 0.7 for a metal's p."}, "notes": ["Our DFT code projects the states on free atoms' orbitals, made orthogonal by Löwdin's method, and our own script averages over energy, so counts and shares are approximate.", "A shell's centre is the mean energy of the middle 80% of its filled states, over all its element's atoms, and its marks are the means around their 10% and 90% points. Its count includes its share of the bonds, so a formally empty shell has one too.", "What a shell has below the lowest energy that is counted, as in the 2s bands of N, O and F, is left out, so its count can be short.", "Energies are from the valence-band top, and states are counted down to −12 eV, or −17 for Cs 5p and Pb 6s. A shell may have gaps between its marks, so its centre is a mean and needn't be a level. Weight in a distant band can pull a mark far out, and the centre too.", "The shares of the highest filled and the lowest empty state are means over any states that are degenerate with them. Those within 0.3 eV can differ, since a flatter band nearby can outweigh that state.", "The rest of the states lies in shells that aren't named, such as most elements' outer s, or in no orbital, as between the atoms. Most metals' empty p shells aren't projected on, so their neighbours' counts and shares take in part of that weight.", "The empty d shell of Cs isn't projected on, so the other atoms' shares take in part of that weight.", "These states are calculated without spin–orbit coupling, which would split Cs 5p and Pb 6p.", "The remaining notes are on the crystal's structure and ground state.", "In our tests on compounds of Rh, Ir, Pd, Pt or Au with oxygen or a halogen, the gap in r²SCAN was typically 30 to 50% narrower than HSE06's, which may itself be too wide."], "caution": "The crystal's structure or ground state is in some doubt; see the notes after the results.", "structure": {"cell": {"a": 7.476, "b": 8.265, "c": 10.587}, "sites": [["Cs", "4e", 0, 0.25, 0.5996], ["Pb", "4a", 0, 0, 0], ["Rh", "4c", 0.25, 0.25, 0.25], ["F", "4e", 0, 0.25, 0.1856], ["F", "4e", 0, 0.25, 0.8853], ["F", "16j", 0.2829, 0.0802, 0.1205]], "relaxed_in": "r²SCAN", "starting_structure": "a calculated one from the Alexandria database"}, "values": {"filled_shells": {"Cs 5p": {"electrons_per_atom": 6.0, "centre_eV": -6.66, "lower_mark_eV": -6.9, "upper_mark_eV": -5.4}, "Pb 6s": {"electrons_per_atom": 1.9, "centre_eV": -5.65, "lower_mark_eV": -7.8, "upper_mark_eV": -1.3}, "Pb 6p": {"electrons_per_atom": 0.7, "centre_eV": -4.44, "lower_mark_eV": -6.5, "upper_mark_eV": -1.9}, "Rh 4d": {"electrons_per_atom": 7.1, "centre_eV": -2.13, "lower_mark_eV": -6.5, "upper_mark_eV": -0.2}, "F 2p": {"electrons_per_atom": 5.6, "centre_eV": -4.19, "lower_mark_eV": -6.6, "upper_mark_eV": -2.4}}, "shares_within_0.3_eV_of_the_valence_band_top_percent": {"Rh 4d": 68, "F 2p": 29, "Pb 6s": 1, "the rest": 2}, "shares_within_0.3_eV_of_the_conduction_band_bottom_percent": {"Rh 4d": 72, "F 2p": 19, "Pb 6p": 1, "the rest": 8}, "shares_of_the_highest_filled_state_percent": {"Rh 4d": 57, "F 2p": 35, "Pb 6s": 7, "the rest": 1}, "shares_of_the_lowest_empty_state_percent": {"Rh 4d": 74, "F 2p": 18, "the rest": 8}}, "ground_state": {"method": "r²SCAN", "program": "our DFT code", "energy_above_hull_meV_per_atom": 19, "magnetic_order": "none"}, "notes_on_the_results": {"notes": ["The highest energy at which Cs 5p holds most of the states is −6.56 eV, with no empty range between that and the next filled states.", "The remaining notes are on the crystal's structure and ground state.", "The crystal's relaxation moved far from the starting structure."]}, "run_times": {"this_property": ["Our DFT code, r²SCAN single point with density of states (18 atoms, 4×4×4 k-mesh, 9×9×9 k-mesh for the density of states): 36 s on 16 vCPUs (Intel Xeon)."]}}